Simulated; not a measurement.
{"formula": "Na2Cu2PuTe4", "space_group": "C2/m", "property": "magnetic ground state among collinear orders", "method": {"name": "r²SCAN+rVV10", "program": "dft", "known_error": "On compounds of Ce, Yb and the actinides in our tests, it told rightly whether a magnet has a net moment or is an antiferromagnet in 29 of 41, and gave moments to 30 of 43 that have no magnetic order."}, "notes": ["The moments are spins alone, and a site's is that within a sphere whose radius is about 0.4 of its atom's shortest bond.", "A label such as Te1 counts that element's sites, in the structure's order.", "The values with spin–orbit coupling rest on a further run, with no atom moved and the spins started along c. All the others leave it out. A small change in an actinide's spin doesn't show that the coupling matters little.", "A partly filled 5f shell has several states in r²SCAN, and a calculation can end in one that is up to 0.1 eV per atom above the lowest, with another gap and another ranking of the magnetic orders. In our tests, r²SCAN's volumes for metals with moments on plutonium ran from 6% too small to 10% too large.", "The moments on plutonium are the spins alone, without the orbital moment, which opposes the spin and is usually as large or larger. The real moments on plutonium, and their order, may be quite different, and in many such metals they vanish. With five 5f electrons plutonium's real moment is about 1 μB at most, and with six it is zero, so a larger spin here doesn't mean a larger real moment.", "DFT can miss strong correlation in the 5f bands of plutonium, so the real states at the Fermi level may be quite different.", "r²SCAN+rVV10 can give a metal moments that are too large, or that the real one lacks, and can choose the wrong order."], "caution": "Some of these results are doubtful; see the notes after them.", "structure": {"cell": {"a": 15.51, "b": 4.183, "c": 8.055, "beta": 112.73}, "sites": [["Na", "4i", 0.1278, 0, 0.5555], ["Cu", "4i", 0.307, 0, -0.0026], ["Pu", "2a", 0, 0, 0], ["Te", "4i", 0.2137, 0, 0.2132], ["Te", "4i", 0.4792, 0, 0.2551]], "relaxed_in": "r²SCAN+rVV10", "starting_structure": "a calculated one from the Alexandria database"}, "values": {"magnetic_order": "antiferromagnetic", "kind_of_order_is_decided_in_this_method": true, "net_moment_μB_per_formula_unit": 0.0, "site_moments_μB": {"Cu": [0.04, -0.04], "Pu": [4.72, -4.72], "Te1": [0.04, -0.04], "Te2": [0.08, -0.08]}, "with_spin_orbit": {"sizes_of_spin_moments_μB": {"Pu": 4.48}}, "without_it_on_the_same_k_points": {"sizes_of_spin_moments_μB": {"Pu": 4.72}}, "list_of_orders": [{"order": "the ground state's order (spins opposed in none of the Pu–Pu pairs at 4.18 Å, none at 8.01 Å and all at 8.09 Å)", "energy_meV_per_magnetic_atom": -39}, {"order": "spins opposed in none of the Pu–Pu pairs at 4.18 Å, all at 8.01 Å and all at 8.09 Å", "energy_meV_per_magnetic_atom": -23}, {"order": "parallel spins", "energy_meV_per_magnetic_atom": 0}, {"order": "spins opposed in none of the Pu–Pu pairs at 4.18 Å, all at 8.01 Å and none at 8.09 Å", "energy_meV_per_magnetic_atom": 12.6}, {"order": "spins opposed in all of the Pu–Pu pairs at 4.18 Å, half at 8.01 Å and none at 8.09 Å", "energy_meV_per_magnetic_atom": 18.7}]}, "ground_state": {"method": "r²SCAN+rVV10", "program": "dft", "energy_above_hull_meV_per_atom": 17}, "notes_on_the_results": {"notes": ["By their coarse meshes of k-points, the list's energies can be several meV off.", "Spins are parallel out to 8.03 Å, and opposed in all of the Pu–Pu pairs at 8.05 Å and in none at 8.37 Å. The spins form alternating (001) layers, 7.4 Å apart.", "This is the lowest state found from six collinear starts. The list's distances and energies, per Pu, are from rougher runs with fewer k-points, on the structure relaxed from parallel spins. With the two compared states relaxed and with the full k-points, this state lies 10.9 meV per Pu below parallel spins. The list leaves out further states, from +41 up.", "The list's differences are far larger than the final runs', so its states probably have other fillings of the orbitals, and those differences aren't couplings of the spins."]}}